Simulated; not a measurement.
{"formula": "Na6MnSe4", "space_group": "P6_3mc", "property": "band gap", "method": {"name": "HSE06, without phonons or spin–orbit coupling", "program": "dft", "known_error": "In our tests on eight chalcogenides of divalent manganese, HSE06 missed the measured gap by 0.3 eV on average, and was about 1 eV too narrow in the one oxide."}, "notes": ["Whether the gap is direct is judged in the zone of the magnetic cell, which is twice as large as the crystal's primitive cell and folds its bands.", "Excitations within a partly filled d shell can absorb light far below this gap.", "The remaining notes are on the crystal's structure and ground state.", "r²SCAN+rVV10 can choose the wrong magnetic order, or give one to a crystal that really has none."], "values": {"band_gap_eV": 2.62, "gap_type": "direct", "least_direct_gap_eV": 2.62}, "structure": {"cell": {"a": 9.307, "c": 7.145}, "sites": [["Na", "6c", 0.1475, 0.8525, 0], ["Na", "6c", 0.4701, 0.5299, 0.33], ["Mn", "2b", "1/3", "2/3", 0.7102], ["Se", "2b", "1/3", "2/3", 0.0637], ["Se", "6c", 0.1849, 0.8151, 0.6014]], "relaxed_in": "r²SCAN+rVV10", "starting_structure": "a measured one from the Crystallography Open Database"}, "ground_state": {"method": "r²SCAN+rVV10", "program": "dft", "energy_above_hull_meV_per_atom": 0, "band_gap_eV": 2.06, "magnetic_order": "antiferromagnetic"}, "run_times": {"this_property": ["HSE06 single point with band energies (44 atoms, 4 k-points, bands at 1 k-point, spin-polarised): 27 min on 32 vCPUs (Intel Xeon)."]}}